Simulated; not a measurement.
{"step": "CH3Cl* → CH3* + Cl*", "face": "Al₃Sc(111)", "about": "Part of a network of reactions for the thermal atomic layer deposition of Al3Sc on itself. The slab was cut from the crystal at rev-vdW-DF2's lattice (a = 4.094 Å), and is 7.3 Å thick, with its lowest 50% of atoms held and Al and Sc outermost. In rev-vdW-DF2 it had the lowest surface energy of 9 endings of 5 low-index faces that aren't polar, each in its smallest cell, at chemical potentials midway between those of the film's equilibria with its two neighbouring solids. In rev-vdW-DF2's tests of this slab with Cl, CO and an adatom, a finer k-mesh than the energies' moved an energy of adsorption by up to 0.03 eV (2.3%), a wider cell (where the site was the same) by 0.04 eV (2.8%), and more held layers by 0.11 eV (7.6%), where the percentages are of those energies' mean size.", "method": "Plane-wave PAW DFT in our DFT code. rev-vdW-DF2 made the structures and vibrations, from starts that learned potentials proposed, and r²SCAN+rVV10, optB88-vdW and RPBE are single points on those structures. optB88-vdW is close kin to rev-vdW-DF2, so their agreement shows little, and RPBE has no dispersion, so it binds large fragments too weakly. A star marks what is adsorbed. Each fragment is alone in its cell on a clean face, where a film that grows is crowded and rough. Energies are electronic, with no zero-point energy unless they say so. The slab is Al48Sc16, with its lowest 32 atoms held, in a cell of 1.16 nm² by 25 Å, with a dipole correction. Its k-mesh is 2×2 shifted for structures and 3×3 shifted for energies, which are extrapolated from a Gaussian smearing of 0.2 eV. Each energy had a search for lower electronic states. rev-vdW-DF2's also tested for a magnet, and the other methods have spin only where it found one. Wavenumbers are with the slab held still, so by the reduced mass the stretch of a bond to one of its atoms is too low, by up to about half where that atom is much the lighter. Reactants and products are each at their lowest found, and apart, from runs that aren't among those timed here. Free molecules and solids were relaxed in rev-vdW-DF2 too, in cells and meshes of their own, and each method has one cutoff for them and the slab. Atoms count as bonded within 1.22 times the sum of their covalent radii plus 0.1 Å, and hollows of different stacking aren't told apart.", "search": "The learned potential PET-MAD began 18 scans and 40 guesses with the bonds half made, and refined the lowest, which it also tried at 24 other places. Another learned potential climbed from 32 copies of the lowest tops. DFT tried 4 of the lowest paths, and a lower one may exist. Moves between sites and conformers are taken to be faster than the step. One calculator jumped between all these structures, which is the likely cause of any warning on its trajectory's energy.", "known_errors": ["Against 15 barriers of small molecules on Ru, Rh, Ir and NiAl, derived from measurements (three are those of functionals that match molecular beams, one of them RPBE), the mean absolute error was 0.41 eV (46% of the mean size) in rev-vdW-DF2, 0.50 (55%) in r²SCAN+rVV10, 0.35 (39%) in optB88-vdW and 0.16 (18%) in RPBE. On average rev-vdW-DF2 put the 7 from the gas 0.56 eV (77%) too low, the 5 splittings on the surface 0.29 eV (31%) too low and the 3 recombinations 0.28 eV (22%) too high. In rev-vdW-DF2, 29 differences between them of over 0.2 eV (0.87 on average) were 58% off, and 86% had the right sign. So rev-vdW-DF2 missed our pass mark (0.2 eV and 25%, with differences under 50% off and 85% right in sign). RPBE met it. Trends between faces are barely tested. No measured case had a halogen, a precursor or a large ligand, or was on Mo or a silicide.", "A random 162 steps were searched again on PET-MAD alone, about three times as hard and from another seed. In rev-vdW-DF2 its top was over 0.1 eV lower (about 14% of a typical barrier) in 24, and that much higher in 11. Only 10 of the lower ones were converged saddles that lead to the products, and those were at most 0.5 eV lower.", "As a test of the program alone, VASP made r²SCAN+rVV10 single points on the same structures for 1099 steps of smaller fragments without spin. Its barriers differed from our DFT code's by a mean 0.004 eV (0.6% of their mean size), and by at most 0.03."], "outcome": "The top is a saddle that was converged on DFT's forces, with a negative curvature along its mode. DFT relaxations from its two sides gave the structures before and after it. Those could stop at 0.05 eV/Å, so either may be a shelf and no true minimum.", "top_above_the_reactants_eV": {"rev-vdW-DF2": 0.56, "r²SCAN+rVV10": 0.51, "optB88-vdW": 0.52, "RPBE": 0.6, "range": "0.09 eV, 16% of their mean size (0.05 eV without RPBE)"}, "top_above_the_free_molecule_eV": {"rev-vdW-DF2": -0.04, "r²SCAN+rVV10": -0.12, "optB88-vdW": -0.12, "RPBE": 0.5, "range": "0.62 eV, 318% of their mean size (0.08 eV without RPBE)", "signs": "differ, but only by RPBE's"}, "reaction_energy_eV": {"rev-vdW-DF2": -1.7, "r²SCAN+rVV10": -1.83, "optB88-vdW": -1.74, "RPBE": -1.44, "range": "0.39 eV, 23% of their mean size (0.13 eV without RPBE)", "signs": "agree"}, "rates": {"about": "By transition-state theory, at kT/h over the highest in free energy of the top and the two sides, with no tunnelling, diffusion or count of equivalent paths. Where two fragments meet, a constant is per site, and is to be multiplied by both coverages. The adsorbate's atoms vibrate harmonically on a rigid slab, with imaginary modes and those under 50 cm⁻¹ raised to that, which understates the entropy of what is loosely bound.", "°C": [200, 300, 400], "forward": {"rev-vdW-DF2_zero_point_change_to_the_top_eV": -0.11, "rev-vdW-DF2_prefactor_over_the_top_at_300_°C_per_s": "2.1e+13", "log10_rate_constant_per_s": {"rev-vdW-DF2": [8.5, 9.4, 10.1], "r²SCAN+rVV10": [9.0, 9.9, 10.5], "optB88-vdW": [9.0, 9.8, 10.4], "RPBE": [8.0, 9.1, 9.8], "range": [1.0, 0.8, 0.7], "range_without_RPBE": [0.5, 0.5, 0.4]}}, "backward": {"rev-vdW-DF2_zero_point_change_to_the_top_eV": -0.04, "rev-vdW-DF2_prefactor_over_the_top_at_300_°C_per_s": "1.9e+14", "log10_rate_constant_per_s": {"rev-vdW-DF2": [-9.5, -5.3, -2.3], "r²SCAN+rVV10": [-10.3, -5.9, -2.9], "optB88-vdW": [-9.3, -5.1, -2.2], "RPBE": [-7.1, -3.3, -0.6], "range": [3.2, 2.6, 2.3], "range_without_RPBE": [1.0, 0.8, 0.7]}}, "from_the_gas": {"about": "Of an ideal gas that is trapped at every collision, and then either leaves or takes this step, on 15 sites a nm².", "collisions_per_site_and_s_at_10_Pa": [11000.0, 10000.0, 9500.0], "log10_chance_per_collision": {"rev-vdW-DF2": [-0.7, -0.7, -0.7], "r²SCAN+rVV10": [-0.2, -0.3, -0.3], "optB88-vdW": [-0.2, -0.3, -0.3], "RPBE": [-6.4, -5.3, -4.6], "range": [6.2, 5.0, 4.3], "range_without_RPBE": [0.5, 0.4, 0.4]}}}, "in_rev-vdW-DF2": {"apart": {"CH3Cl*": "Cl to 1 Sc", "CH3*": "C to 1 Al and 1 Sc; H to 1 Sc", "Cl*": "Cl to 1 Al and 1 Sc"}, "along_the_path": {"before": {"eV_against_the_top_on_the_structures_mesh": -0.57, "parting_C1–Cl5_Å": 1.82, "bonded": "Cl to 1 Sc"}, "top": {"eV_against_the_top_on_the_structures_mesh": 0.0, "parting_C1–Cl5_Å": 2.38, "bonded": "Cl to 1 Al and 1 Sc"}, "after": {"eV_against_the_top_on_the_structures_mesh": -2.2, "parting_C1–Cl5_Å": 3.82, "bonded": "C to 1 Al and 1 Sc; H to 1 Sc; Cl to 1 Al and 1 Sc"}}, "at_the_top": {"bonds_to_the_slab_Å": {"Cl5–Sc(s)": [2.53], "Cl5–Al(s)": [2.72]}, "own_bonds_Å": {"C1–H2": 1.09, "C1–H3": 1.09, "C1–H4": 1.09}, "bader_charge_e": -0.59, "bader_charges_e": {"C1": -0.06, "H2": 0.04, "H3": 0.04, "H4": 0.05, "Cl5": -0.66}, "work_function_eV": {"clean": 4.43, "with_it": 4.22}, "d_band_centre_of_the_bonded_atoms_when_clean_eV": 1.95, "moment_of_the_cell_μB": 0.6, "largest_move_of_a_slab_atom_Å": 0.14, "wavenumbers_cm-1": "289i 42 49 54 86 98 192 528 550 847 1365 1366 3009 3174 3182", "structure_Å": "C1 0.00 0.00 3.64; H2 0.93 -0.54 3.49; H3 -0.91 -0.45 3.26; H4 -0.08 0.65 4.51; Cl5 0.30 1.66 1.96; Sc(s) 1.65 1.05 -0.09; Al(s) -1.32 0.96 -0.10"}}, "notes": ["No barrier was sought between the gas and its adsorbed state."], "run_times": ["a search for a fragment's poses with the learned potential PET-MAD (69 atoms): 160 s on 16 vCPUs (AMD EPYC).", "a search for a step's saddles with the learned potential PET-MAD (69 atoms): 1,082 s on 16 vCPUs (AMD EPYC).", "rev-vdW-DF2 search for a saddle and its ends in our DFT code, with the learned potential PET-MAD choosing the steps, 3 runs (69 atoms): 535 to 922 s each on 16 vCPUs (AMD EPYC).", "rev-vdW-DF2 relaxation of a slab in our DFT code (64 atoms): 17 s on 16 vCPUs (AMD EPYC).", "rev-vdW-DF2 single point on a slab in our DFT code, with a search for lower electronic states, 4 runs (64 to 69 atoms): 14 to 329 s each on 16 vCPUs (AMD EPYC).", "r²SCAN+rVV10 single point on a slab in our DFT code, with a search for lower electronic states, 3 runs (64 to 69 atoms): 59 to 241 s each on 16 vCPUs (AMD EPYC).", "optB88-vdW single point on a slab in our DFT code, with a search for lower electronic states, 3 runs (64 to 69 atoms): 23 to 158 s each on 16 vCPUs (AMD EPYC).", "RPBE single point on a slab in our DFT code, with a search for lower electronic states, 3 runs (64 to 69 atoms): 12 to 151 s each on 16 vCPUs (AMD EPYC).", "searches for saddles and their ends with a learned potential, and not DFT (69 atoms): 31 s on one shared H100.", "rev-vdW-DF2 force constants of an adsorbate by finite differences in our DFT code, 2 runs (69 atoms): 376 to 548 s each on 16 vCPUs (AMD EPYC)."]}